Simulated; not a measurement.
{"formula": "CaRuSn", "space_group": "P4/nmm", "property": "plasma frequency and Fermi velocity", "method": {"name": "r²SCAN", "program": "The DFT code and BoltzTraP2 26.3.1", "known_error": "In our tests on 28 metals, its plasma frequencies missed the measured ones by 13% in the median and were mostly too high, most of all in the magnets Fe and FeSn, at 1.7 and 2.6 times the measured."}, "notes": ["BoltzTraP2 interpolated the bands from 356 irreducible k-points. The sums over the Fermi surface are at 300 K, without spin–orbit coupling. The plasma frequency is Drude's, unscreened. All electrons are taken to have one mean free path λ, which isn't calculated. Correlations that make electrons heavier are left out."], "values": {"plasma_frequency_eV": 2.08, "rms_fermi_velocity_1e5_m_per_s": 3.61, "resistivity_times_mean_free_path_1e-16_ohm_m2": 44.0, "lowest_plasma_frequency_eV": 1.24, "highest_plasma_frequency_eV": 2.39, "resistivity_times_mean_free_path_along_best_axis_1e-16_ohm_m2": 34.4, "resistivity_times_mean_free_path_along_worst_axis_1e-16_ohm_m2": 99.5}, "structure": {"origin_choice": 2, "cell": {"a": 4.557, "c": 6.854}, "sites": [["Ca", "2c", 0.25, 0.25, 0.2971], ["Ru", "2a", 0.75, 0.25, 0], ["Sn", "2c", 0.25, 0.25, 0.8006]], "relaxed_in": "r²SCAN", "starting_structure": "a calculated one from the Alexandria database"}, "ground_state": {"method": "r²SCAN", "program": "dft", "energy_above_hull_meV_per_atom": 49, "magnetic_order": "none"}, "notes_on_the_results": {"notes": ["The plasma frequency is 2.39 eV in the ab plane and 1.24 along c, with a root mean square of 2.08. On their own k-mesh, these sums have 0.30 states per eV and atom at the Fermi level.", "The resistivity times λ is 34.4 × 10⁻¹⁶ Ω m² in the ab plane and 99.5 along c, with a harmonic mean of 44.0."]}, "run_times": {"this_property": ["r²SCAN single point with band energies, 2 runs (6 atoms, 288 k-points): 10 s (bands at 60 k-points) and 10 s (bands at 144 k-points) on 4 vCPUs (AMD EPYC).", "r²SCAN single point with band energies, 3 runs (6 atoms, 288 k-points): from 7 s (bands at 320 k-points) to 11 s (bands at 356 k-points) on 16 vCPUs, summing to 26 s.", "BoltzTraP2, band interpolation and Boltzmann transport, 3 runs (6 atoms, 6 bands): from 3 s (60 irreducible k-points) to 3 s (356 irreducible k-points) on 4 vCPUs (AMD EPYC), summing to 9 s.", "Together these used 8.9 vCPU-minutes."]}}